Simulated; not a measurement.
{"formula": "ScCrRh2", "space_group": "P4/mmm", "property": "Bader charges", "method": {"name": "r²SCAN, with Bader's analysis of the density", "program": "our DFT code", "known_error": "In our tests on over 100 crystals, our DFT code's and VASP's mean charges of an element differed by 0.01 e in the median, and by about 0.3 e at most, in perchlorates, where our DFT code's match a calculation with all the electrons."}, "notes": ["A Bader charge is not an oxidation state: in a salt it's usually smaller, and in an alloy it also counts how the atoms share the space.", "Our own script averages the atoms' charges, and gives any maximum of the density on a bond between two like atoms of a non-metal or metalloid to those atoms.", "Electrons between the atoms, as in an electride, count as an atom's unless the density has a maximum there.", "The remaining notes are on the crystal's structure and ground state.", "r²SCAN puts the magnetic metals Cr, Fe and Co too low in energy beside many of their compounds, so one that has been made can seem unstable, most of all where that element is among its competing phases.", "r²SCAN can give a metal moments that are too large, or that the real one lacks, and can choose the wrong order."], "structure": {"cell": {"a": 4.358, "c": 3.197}, "sites": [["Sc", "1a", 0, 0, 0], ["Cr", "1c", 0.5, 0.5, 0], ["Rh", "2e", 0, 0.5, 0.5]], "relaxed_in": "r²SCAN", "starting_structure": "a calculated one from the Alexandria database"}, "values": {"mean_charges_e": {"Sc": 1.57, "Cr": 0.79, "Rh": -1.18}, "mean_basin_volumes_Å3": {"Sc": 9.5, "Cr": 11.5, "Rh": 19.9}}, "ground_state": {"method": "r²SCAN", "program": "our DFT code", "energy_above_hull_meV_per_atom": 25, "magnetic_order": "antiferromagnetic"}, "run_times": {"this_property": ["Our DFT code, r²SCAN single point with Bader charges (8 atoms, 1,944 k-points, spin-polarised): 34 s on 16 vCPUs (Intel Xeon)."]}}